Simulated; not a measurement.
{"formula": "Sr6ON2F3", "space_group": "C2/m", "property": "orbital make-up of the electronic states", "method": {"name": "r²SCAN, with Löwdin's projections of the states", "program": "our DFT code", "known_error": "In our tests on 61 crystals, our DFT code and VASP agreed within 0.05 eV on a centre and 1 point on a share nine times in ten, but another choice of orbitals often changes a share by 10 to 60% of itself, and typically moves a centre by 0.1 eV, or by 0.3 for an early metal's d and 0.7 for a metal's p."}, "notes": ["Our DFT code projects the states on free atoms' orbitals, made orthogonal by Löwdin's method, and our own script averages over energy, so counts and shares are approximate.", "A shell's centre is the mean energy of the middle 80% of its filled states, over all its element's atoms, and its marks are the means around their 10% and 90% points. Its count includes its share of the bonds, so a formally empty shell has one too.", "What a shell has below the lowest energy that is counted, as in the 2s bands of N, O and F, is left out, so its count can be short.", "Energies are from the valence-band top, and states are counted down to −12 eV. A shell may have gaps between its marks, so its centre is a mean and needn't be a level. Weight in a distant band can pull a mark far out, and the centre too.", "The shares of the highest filled and the lowest empty state are means over any states that are degenerate with them. Those within 0.3 eV can differ, since a flatter band nearby can outweigh that state.", "The rest of the states lies in shells that aren't named, such as most elements' outer s, or in no orbital, as between the atoms. At the lowest empty state it is so large that the named shells are a poor description. Most metals' empty p shells aren't projected on, so their neighbours' counts and shares take in part of that weight.", "The empty d shell of Sr is projected on for the shares, and not for the counts.", "The d shell of Sr is wide enough to take in part of the neighbours' states, so its weight in the filled states can be too high.", "The remaining notes are on the crystal's structure and ground state.", "r²SCAN can choose the wrong magnetic order, or give one to a crystal that really has none."], "structure": {"cell": {"a": 6.389, "b": 11.588, "c": 6.483, "beta": 104.13}, "sites": [["Sr", "4i", 0.2858, 0, 0.7849], ["Sr", "8j", 0.2197, 0.1667, 0.2279], ["O", "2a", 0, 0, 0], ["N", "4g", 0, 0.3338, 0], ["F", "2d", 0, 0.5, 0.5], ["F", "4h", 0, 0.2299, 0.5]], "relaxed_in": "r²SCAN", "starting_structure": "a calculated one from the Alexandria database"}, "values": {"filled_shells": {"O 2p": {"electrons_per_atom": 5.4, "centre_eV": -3.9, "lower_mark_eV": -4.0, "upper_mark_eV": -3.8}, "N 2p": {"electrons_per_atom": 4.9, "centre_eV": -1.82, "lower_mark_eV": -2.2, "upper_mark_eV": -1.5}, "F 2p": {"electrons_per_atom": 5.8, "centre_eV": -7.09, "lower_mark_eV": -7.3, "upper_mark_eV": -6.7}}, "shares_within_0.3_eV_of_the_valence_band_top_percent": {"Sr 4d": 51, "N 2p": 9, "F 2p": 2, "O 2p": 2, "the rest": 37}, "shares_within_0.3_eV_of_the_conduction_band_bottom_percent": {"Sr 4d": 55, "N 2p": 4, "F 2p": 1, "O 2p": 1, "the rest": 38}, "shares_of_the_highest_filled_state_percent": {"Sr 4d": 51, "N 2p": 6, "F 2p": 3, "O 2p": 2, "the rest": 39}, "shares_of_the_lowest_empty_state_percent": {"Sr 4d": 37, "N 2p": 4, "O 2p": 1, "F 2p": 1, "the rest": 57}}, "ground_state": {"method": "r²SCAN", "program": "our DFT code", "energy_above_hull_meV_per_atom": 75, "magnetic_order": "antiferromagnetic"}, "notes_on_the_results": {"notes": ["The remaining notes are on the crystal's structure and ground state.", "Each spin is spread over several atoms or lies between them. The spin density's absolute value adds up to 0.92 μB per formula unit, and the moments within atomic spheres, without their signs, to 0.15. The state that counts as parallel spins has a net moment of 1.00 μB per formula unit."]}, "run_times": {"this_property": ["Our DFT code, r²SCAN single point with density of states, 2 runs (24 atoms, 80 k-points, 432-point k-mesh for the density of states, spin-polarised): 3.4 to 10 min each on 16 vCPUs (Intel Xeon).", "Of these, the runs added for the analysis of the shells (methods run: r²SCAN) used 2.7 vCPU-hours.", "A calculation may also rest on runs that weren't added for it."]}}